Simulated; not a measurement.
{"formula": "WCrCo2", "space_group": "P4/mmm", "property": "electric field gradients and quadrupole couplings", "method": {"name": "r²SCAN", "program": "dft", "known_error": "In our tests on 74 crystals, none a known magnet or with a U, 83 quadrupole couplings lay typically 10% from the measured ones, but small ones can be far off, and in four salts with nearly degenerate d orbitals Fe's Mössbauer splittings were mostly 1.6 to 3 times too large."}, "notes": ["The gradients are for atoms at rest. Vzz is the tensor's principal value of largest size. A coupling is the size of eQVzz/h, for the isotope's tabulated quadrupole moment Q (Stone, IAEA, INDC(NDS)-0833, 2021).", "Spin–orbit coupling is left out, which can move the gradients at and beside W. In our tests it moved some heavy elements' by next to nothing, and Bi's in Bi₂Se₃ by over half.", "We haven't compared a gradient at W with measurement, so the known error doesn't cover it.", "The gradients are those of the magnetic state, whose order, uneven filling of the orbitals or slight distortion can give a site a gradient or an asymmetry that the structure's symmetry forbids. Where it makes a site's atoms differ, the largest is given. An NQR line leaves out the hyperfine field of that order, which would split it.", "The remaining notes are on the crystal's structure and ground state.", "r²SCAN puts the magnetic metals Cr, Fe and Co too low in energy beside many of their compounds, so one that has been made can seem unstable, most of all where that element is among its competing phases.", "r²SCAN can give a metal moments that are too large, or that the real one lacks, and can choose the wrong order."], "caution": "Some of these results are doubtful; see the notes after them.", "values": {"sites": {"W": {"Vzz_1e21_V_per_m2": -2.72, "asymmetry": 0.0}, "Cr": {"Vzz_1e21_V_per_m2": 0.64, "asymmetry": 0.0, "isotope": "53Cr", "quadrupole_coupling_size_MHz": 2.3, "highest_NQR_line_MHz": 1.15}, "Co": {"Vzz_1e21_V_per_m2": -1.14, "asymmetry": 0.07, "Vzz_axis": "along c", "isotope": "59Co", "quadrupole_coupling_size_MHz": 11.6, "highest_NQR_line_MHz": 2.48}}}, "structure": {"cell": {"a": 3.625, "c": 3.602}, "sites": [["W", "1a", 0, 0, 0], ["Cr", "1c", 0.5, 0.5, 0], ["Co", "2e", 0, 0.5, 0.5]], "relaxed_in": "r²SCAN", "starting_structure": "a calculated one from the Alexandria database"}, "ground_state": {"method": "r²SCAN", "program": "dft", "energy_above_hull_meV_per_atom": 225, "magnetic_order": "antiferromagnetic"}, "notes_on_the_results": {"notes": ["At Co, a coarser mesh of k-points changes the gradient by 6%.", "By Löwdin's projections, Co's d orbitals hold 7.86 electrons, and dxy + dx²−y² − (dxz + dyz)/2 − dz² is +0.01, with z along the axis of Vzz. These counts move charge from anions to cations, so they compare only between sites with like neighbours, and to about 0.03 electron. A positive imbalance makes Vzz more positive, but uneven p orbitals, which aren't counted, often outweigh it.", "At W and Cr, a coarser mesh of k-points may change the gradient by up to a quarter, or by 0.04 × 10²¹ V/m² where it is small."]}, "run_times": {"this_property": ["r²SCAN single point with electric field gradients, 2 runs (8 atoms, spin-polarised): 14 s (2,000 k-points) and 62 s (16×16×16 k-mesh) on 16 vCPUs.", "r²SCAN single point (8 atoms, 10×10×10 k-mesh, spin-polarised): 81 s on 4 vCPUs (Intel Xeon).", "Together these used 26 vCPU-minutes."]}}